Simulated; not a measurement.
{"formula": "Ag2InGaSe4", "space_group": "I-4", "property": "point defect", "of": {"defect": "Mg on In's site"}, "method": {"name": "r²SCAN+rVV10 supercell at one k-point, searched from several starting structures in PBEsol, corrected for its size, and set against HSE06's band edges", "program": "VASP 6.6.1, with our DFT code for the band edges and the permittivity, and pydefect 0.10.1 for the correction", "known_error": "Twenty-four acceptors' levels were 0.26 eV from measured ones on average, and mostly too deep; formation energies were 0.5 eV off for Schottky and Frenkel pairs, nearly all in halides, and a like calculation of neutral oxygen vacancies was 0.8 eV off."}, "notes": ["Charges from +1 to −1 were calculated, in a supercell of 48 atoms whose images lie 11.1 Å apart. There, at one mean-value k-point, away from Γ, VASP relaxed eight defect structures with PBEsol, and then, with r²SCAN+rVV10, the best at each charge that the defect held. A relaxation stops, often at its first step in the second functional, once it is predicted to gain under 4 meV more in the first or 8 meV in the second, and that gain is counted. One that runs out of steps may have up to 50 meV left. The size correction (after Kumagai and Oba) uses a static permittivity of 10.7 to 11.0 by axis.", "Only the nearest neighbours are listed, so longer bonds may be left out.", "The remaining notes are on the crystal's structure and ground state.", "r²SCAN+rVV10 puts Cu's and Ag's filled d levels too high, so such a compound's gap is typically 0.6 to 1.1 eV too narrow, and can close."], "structure": {"cell": {"a": 6.048, "c": 11.377}, "sites": [["Ag", "2a", 0, 0, 0], ["Ag", "2c", 0, 0.5, 0.25], ["In", "2b", 0, 0, 0.5], ["Ga", "2d", 0, 0.5, 0.75], ["Se", "8g", 0.2316, 0.2643, 0.6312]], "relaxed_in": "r²SCAN+rVV10", "starting_structure": "a calculated one from the Materials Project"}, "values": {"host_band_gap_eV": 1.18, "stable_charges": [0, -1], "transition_levels": [{"charges": "0/-1", "above_valence_band_eV": 0.05, "below_conduction_band_eV": 1.13, "kind": "shallow acceptor"}], "formation_energy_with_fermi_level_at_valence_band_top_eV": {"0": 0.93, "-1": 0.98}, "formation_energy_with_fermi_level_in_mid_gap_eV": 0.39, "growth_for_these_energies": {"favours_the_defect": "most", "chemical_potentials_from_elements_at_0_K_eV": {"Mg": -2.88, "In": -1.71}, "in_equilibrium_with": ["solid AgGaSe₂ from the Materials Project", "solid AgInSe₂ from the Materials Project", "solid MgSe from the Materials Project", "solid MgSe₂ from the Materials Project", "solid Ag₉GaSe₆ from the Materials Project"]}}, "ground_state": {"method": "r²SCAN+rVV10", "program": "our DFT code", "energy_above_hull_meV_per_atom": 1, "magnetic_order": "none"}, "notes_on_the_results": {"notes": ["Aligned by the mean electrostatic potential, HSE06's valence-band top lies 0.35 eV below r²SCAN+rVV10's, and its conduction-band bottom 0.25 eV above r²SCAN+rVV10's, whose gap is 0.58 eV with the supercell's settings. Unless it is said below, a deep level stays put while those edges move, so its depth changes by that edge's shift.", "The level (0/−1) is shallow: no deeper state of its hole was found by a search that began in PBEsol, and a hydrogen-like model with a calculated band mass of 0.43 free-electron masses binds it by roughly 0.05 eV.", "At a charge of −1, it has 4 Se at 2.54 Å, where In had 4 Se at 2.60 Å.", "With the Fermi level less than 0.20 eV below the conduction-band bottom its energy is below zero, so it would form until it had pushed the Fermi level back."]}, "run_times": {"this_property": ["Our DFT code, r²SCAN single point, 2 runs (8 atoms): 7 s (4×4×4 k-mesh) and 19 s (200 k-points) on 4 vCPUs (AMD EPYC).", "Our DFT code, r²SCAN single point with band energies, 2 runs (8 atoms, 5×5×5 k-mesh): 12 s (bands at 3 k-points) and 23 s (bands at 97 k-points) on 4 vCPUs (AMD EPYC).", "Our DFT code, HSE06 single point (8 atoms, 75 k-points): 30 s on 16 vCPUs (AMD EPYC).", "Our DFT code, r²SCAN single point with band energies (8 atoms, 5×5×5 k-mesh, bands at 4 k-points): 10 s on 4 vCPUs (AMD EPYC).", "Our DFT code, r²SCAN DFPT Γ-point phonons, permittivity and Born charges with their ground state (8 atoms, 200 k-points, further k-points of its own for the field's response): 5.1 min on 4 vCPUs (Intel Xeon 6975P-C).", "pydefect, finite-size charge corrections, 7 runs: 2 to 4 s each on 4 vCPUs (Intel Xeon), summing to 20 s.", "Its runs, timed or not, include those on the perfect crystal, and any on an element, but not those behind its hull of competing phases."]}}